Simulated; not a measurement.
{"formula": "LaRhAuSi2", "space_group": "I-4m2", "property": "orbital make-up of the electronic states", "method": {"name": "r²SCAN, with Löwdin's projections of the states", "program": "our DFT code", "known_error": "In our tests on 61 crystals, our DFT code and VASP agreed within 0.05 eV on a centre and 1 point on a share nine times in ten, but another choice of orbitals often changes a share by 10 to 60% of itself, and typically moves a centre by 0.1 eV, or by 0.3 for an early metal's d and 0.7 for a metal's p."}, "notes": ["Our DFT code projects the states on free atoms' orbitals, made orthogonal by Löwdin's method, and our own script averages over energy, so counts and shares are approximate.", "A shell's centre is the mean energy of the middle 80% of its filled states, over all its element's atoms, and its marks are the means around their 10% and 90% points. Its count includes its share of the bonds, so a formally empty shell has one too.", "Energies are from the Fermi level, and states are counted down to −12 eV, or −17 for La 5d and Si 3p. A shell may have gaps between its marks, so its centre is a mean and needn't be a level. Weight in a distant band can pull a mark far out, and the centre too.", "Densities of states are of both spins, and are converged to about 5%, except beside narrow peaks and in dips. Those at the Fermi level are averaged over about 0.1 eV, so beside a steep edge they take in its tail.", "The rest of the states lies in shells that aren't named, such as most elements' outer s, or in no orbital, as between the atoms. Most metals' empty p shells aren't projected on, so their neighbours' counts and shares take in part of that weight.", "The d shell of La is wide enough to take in part of the neighbours' states, so its weight in the filled states and at the Fermi level can be too high.", "The f shell of La is empty in the free atom, so its count is mixed in from other states, and its weight in the filled states and at the Fermi level depends much on the projection.", "These states are calculated without spin–orbit coupling, which would split Au 5d."], "values": {"filled_shells": {"La 5d": {"electrons_per_atom": 2.2, "centre_eV": -2.79, "lower_mark_eV": -8.1, "upper_mark_eV": -0.3}, "La 4f": {"electrons_per_atom": 0.2, "centre_eV": -2.28, "lower_mark_eV": -6.3, "upper_mark_eV": -0.2}, "Rh 4d": {"electrons_per_atom": 8.4, "centre_eV": -2.54, "lower_mark_eV": -4.5, "upper_mark_eV": -0.6}, "Au 5d": {"electrons_per_atom": 9.5, "centre_eV": -5.78, "lower_mark_eV": -7.0, "upper_mark_eV": -3.5}, "Si 3p": {"electrons_per_atom": 2.9, "centre_eV": -3.7, "lower_mark_eV": -7.3, "upper_mark_eV": -0.7}}, "states_at_the_fermi_level_per_eV_per_atom": 0.65, "mean_states_per_eV_per_atom_in_ranges_from_the_fermi_level": {"−1.5 to 0 eV": 0.63, "−0.3 to 0 eV": 0.65, "0 to 0.3 eV": 0.52, "0 to 1.5 eV": 0.36}, "shares_at_the_fermi_level_percent": {"Rh 4d": 36, "Si 3p": 23, "La 5d": 21, "Au 5d": 6, "La 4f": 3, "the rest": 10}, "states_at_the_fermi_level_per_eV_per_atom_of_its_element": {"La 5d": 0.68, "La 4f": 0.086, "Rh 4d": 1.17, "Au 5d": 0.21, "Si 3p": 0.38}}, "structure": {"cell": {"a": 4.276, "c": 10.11}, "sites": [["La", "2a", 0, 0, 0], ["Rh", "2c", 0, 0.5, 0.25], ["Au", "2d", 0, 0.5, 0.75], ["Si", "4e", 0, 0, 0.3798]], "relaxed_in": "r²SCAN", "starting_structure": "a calculated one from the Open Quantum Materials Database"}, "ground_state": {"method": "r²SCAN", "program": "our DFT code", "energy_above_hull_meV_per_atom": 99, "magnetic_order": "none"}, "notes_on_the_results": {"notes": ["Within 1.5 eV of the Fermi level the density of states, per eV and atom and averaged over about 0.1 eV, is highest (0.97) at −0.40 eV. It stays above half of that from −0.93 to +0.18 eV. Within 1.5 eV of the Fermi level it is lowest (0.24) at +1.20 eV."]}, "run_times": {"this_property": ["Our DFT code, r²SCAN single point with density of states (5 atoms, 9×9×9 k-mesh, 17×17×17 k-mesh for the density of states): 49 s on 4 vCPUs (AMD EPYC)."]}}